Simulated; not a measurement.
{"formula": "CeYO2Te", "space_group": "I4mm", "property": "refractive index and optical absorption", "method": {"name": "r²SCAN by independent particles, moved to HSE06's gap, without excitons, local fields, phonons or spin–orbit coupling", "program": "dft", "known_error": "We have no test on magnets, and in our tests on 54 other crystals with direct gaps over 1.2 eV, it missed the refractive index measured below the gap by 3% on average."}, "notes": ["Spin–orbit coupling, which is left out, splits a partly filled f shell, and may change the gap and this spectrum markedly.", "The onsets share the error of HSE06's gap. We have no test on such magnets, and in our tests on 44 magnetic insulators of 3d metals HSE06 missed the measured gap by 0.7 eV on average.", "Coordinates of k are in the reciprocal axes of the conventional cell.", "The remaining notes are on the crystal's structure and ground state.", "r²SCAN leaves the 4f electron of trivalent Ce at the Fermi level, which can make an insulator a metal. A partly filled 4f shell has several states in r²SCAN, and a calculation can end in one that is up to 0.1 eV per atom above the lowest.", "Beside the open 4f shell of trivalent Ce, Eu or Yb, the gap in r²SCAN usually opens at the 4f levels, and was 4 to 8 times too narrow in our tests on five oxides.", "r²SCAN can choose the wrong magnetic order, or give one to a crystal that really has none."], "caution": "Some of these results are doubtful; see the notes after them.", "values": {"refractive_index_at_long_wavelengths": 2.33, "electronic_permittivity": 5.44, "refractive_index_at_589_nm": 2.44, "refractive_index_at_589_nm_by_polarisation": {"across c": 2.49, "along c": 2.34}, "birefringence_at_long_wavelengths": 0.144, "birefringence_at_589_nm": 0.171, "abbe_number": null, "onset_of_direct_absorption_at_1_per_μm_eV": 2.65, "onset_above_band_gap_eV": 0.44, "onset_of_direct_absorption_at_10_per_μm_eV": 2.9, "direct_absorption_at_589_nm_per_μm": 0, "efficiency_of_an_ideal_solar_cell_0.5_μm_thick_by_direct_absorption_percent": 7.8}, "structure": {"cell": {"a": 3.999, "c": 12.736}, "sites": [["Ce", "2a", 0, 0, 0], ["Y", "2a", 0, 0, 0.3217], ["O", "4b", 0, 0.5, 0.4039], ["Te", "2a", 0, 0, 0.6622]], "relaxed_in": "r²SCAN", "starting_structure": "a calculated one from the Alexandria database"}, "ground_state": {"method": "r²SCAN", "program": "dft", "energy_above_hull_meV_per_atom": 13, "magnetic_order": "ferromagnetic", "kind_of_order_is_decided_in_this_method": false}, "notes_on_the_results": {"notes": ["Every transition is moved up by 1.98 eV, which makes the least direct gap 2.55 eV, as in HSE06. The band gap in HSE06 is 2.21 eV, and without a phonon or the flip of a spin nothing is absorbed between the two.", "The transition across r²SCAN's least direct gap, at the zone-boundary point k = (0, 0, 1), is forbidden or nearly so: its Kane energy 2|p|²/m is under 0.01 eV. The first transition at that point whose mean Kane energy is 1 eV or more lies 1.60 eV higher.", "Some polarisation reaches 1 per μm at 2.59 eV, and at 2.73 eV all of them do, a spread of 0.13 eV. By axis, it is first reached at 2.63 eV across c and 2.71 eV along c.", "Up to 10 eV, the mean ε₂, smoothed by 0.1 eV, has peaks of 1.3 at 2.9 eV, 1.7 at 4.3 eV, 8.5 at 6.5 eV and 9.1 at 7.9 eV.", "The mean index rises by 0.1451 from 656 to 486 nm, for an Abbe number of 10.0, which doesn't count, since the crystal absorbs at or near those wavelengths.", "Sunlight (AM1.5G) offers 10.4 mA/cm² above the band gap of 2.21 eV, of which a film 500 nm thick on a mirror, with no reflection at its front, absorbs 4.5 by direct transitions. With only the radiative loss of a perfect absorber with that gap, a film's efficiency would be 7.8%. That is as uncertain as the absorption near the edge.", "The shift exceeds the gap that it corrects, so the strength of the absorption near the edge is uncertain. Where that absorption is strong, the index is uncertain too, even at long wavelengths. In a magnet one shift for all transitions is crude, and those within an ion's own shell, which colour many such crystals, are missing. Its magnetic order, with its orbitals, has less symmetry than the given structure, and so adds to any difference between polarisations. Domains, or warmth, would average that part out. If p, d or f levels of Te form a band edge, spin–orbit coupling mixes them, which can brighten a weak or forbidden transition, though not one that parity forbids, and can shrink the spread between polarisations. r²SCAN misplaces the f levels of Ce, so the transitions from or to them are unreliable.", "The order of its spins splits polarisations that the given structure makes alike, so the spread of the onsets is unsure, and the birefringence may owe something to that order.", "The remaining notes are on the crystal's structure and ground state.", "The magnetic order is undecided, since an order that lay near or below parallel spins in rougher runs has no final run on this structure.", "A distortion to a lower symmetry strains the crystal by up to 0.2% and shifts atoms by up to 0.03 Å, which is averaged out in the structure that is given."]}, "run_times": {"this_property": ["HSE06 single point with band energies, with its SCF unconverged, 2 runs (5 atoms, 64 k-points, bands at 6 k-points, spin-polarised): 27 to 33 s each on 16 vCPUs (Intel Xeon).", "PBEsol+U single point, 3 runs (5 atoms, 36 k-points, spin-polarised): 11 to 50 s each on 4 vCPUs (Intel Xeon), summing to 77 s.", "PBEsol+U search for the lowest filling of the orbitals (5 atoms, 36 k-points, spin-polarised, light settings): 35 s on 4 vCPUs (Intel Xeon).", "HSE06 single point with band energies (5 atoms, 64 k-points, bands at 6 k-points, spin-polarised): 2.3 min on 16 vCPUs (Intel Xeon).", "r²SCAN single point with independent-particle optics, 2 runs (5 atoms, 392 k-points, spin-polarised): 97 s (1 k-point for the optics, 25 empty bands) and 15 min (38 empty bands, k·p interpolation between the k-points) on 4 vCPUs (AMD EPYC).", "Together these used 2.1 vCPU-hours."]}}